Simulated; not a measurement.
{"formula": "Ca2Ir2Sn", "space_group": "C2/c", "property": "Mössbauer parameters", "of": {"nucleus": "193Ir"}, "method": {"name": "r²SCAN", "program": "dft", "known_error": "These runs use's own PAW data, which differ from the ground state's."}, "notes": ["Spin–orbit coupling is left out, which can move the gradients at and beside Ir and Sn. In our tests it moved some heavy elements' by next to nothing, and Bi's in Bi₂Se₃ by over half."], "values": {"sites": {"Ir": {"isomer_shift_mm_per_s": 1.4, "quadrupole_splitting_mm_per_s": -2.4, "Vzz_1e21_V_per_m2": -14.5, "asymmetry": 0.69, "Vzz_axis": "towards a neighbouring Ir"}}}, "structure": {"cell": {"a": 10.092, "b": 5.762, "c": 7.932, "beta": 103.63}, "sites": [["Ca", "8f", 0.1461, 0.1428, 0.1446], ["Ir", "8f", 0.1429, 0.3445, 0.5101], ["Sn", "4e", 0, 0.6087, 0.25]], "relaxed_in": "r²SCAN", "starting_structure": "a calculated one from the Open Quantum Materials Database"}, "ground_state": {"method": "r²SCAN", "program": "dft", "energy_above_hull_meV_per_atom": 0, "magnetic_order": "none"}, "notes_on_the_results": {"notes": ["The parameters are for atoms at rest. Velocities are for the γ ray of 73 keV. The splitting has the sign of eQVzz, for the ground level's tabulated quadrupole moment Q of +751 mb (Stone, IAEA, INDC(NDS)-0833, 2021).", "By Löwdin's projections in the DFT code, Ir's d orbitals hold 8.20 electrons, and dxy + dx²−y² − (dxz + dyz)/2 − dz² is +0.33, with z along the axis of Vzz. These counts move charge from anions to cations, so they compare only between sites with like neighbours, and to about 0.03 electron. A positive imbalance makes Vzz more positive, but uneven p orbitals, which aren't counted, often outweigh it.", "The isomer shift is against Ir metal, from the density at the nucleus by a straight line that is fitted to the measured shifts of 7 sites. So few sites make the known error itself unsure, and five of them are complex ions, which we calculated in salts of our own choice."]}, "run_times": {"this_property": ["r²SCAN single point with electric field gradients (10 atoms, 1,764 k-points): 39 s on 16 vCPUs (Intel Xeon).", "r²SCAN single point with electric field gradients on a coarser k-mesh as a check (10 atoms, 810 k-points): 2.9 min on 4 vCPUs (Intel Xeon).", "r²SCAN single point (10 atoms, 400 k-points): 14 s on 16 vCPUs (AMD EPYC).", "Together these used 26 vCPU-minutes."]}}